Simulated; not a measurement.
{"formula": "La2PtAg", "space_group": "P2_1/m", "property": "relaxed structure and formation energy", "method": {"name": "r²SCAN", "program": "our DFT code", "known_error": "On alloys and other crystals with few anions or none in our tests, it missed measured formation enthalpies by 0.05 eV per atom and volumes by 1.5% on average. Its competing phases and elements may have used any of our builds. Put on one zero, their energies agreed within 0.13 meV per atom in nine of ten, but about one magnetic run in fifty ended in another state."}, "notes": ["A learned potential took the relaxation's first steps, and DFT finished it. No distortion of lower symmetry was looked for, except any that an order of spins or orbitals brings, so the crystal may be unstable against one.", "The values with spin–orbit coupling rest on a further run, with no atom moved. All the others leave it out. In our tests on six compounds, our DFT code and VASP differed by 0.01 eV per atom on average in the coupling's effect on the formation energy.", "The hull is built from a list of measured and predicted phases of these elements, in the same method. Most of those were relaxed by a learned potential and then loosely by DFT, which in a few left the potential's cell as it was.", "In our tests the cohesive energies of 22 transition metals missed by 0.4 eV per atom on average, and a compound carries its elements' errors in proportion.", "The states at the Fermi level are averaged over about 0.1 eV.", "A label such as La1 counts that element's sites, in the structure's order.", "The formation energy is relative to double hcp La, fcc Pt and fcc Ag."], "structure": {"cell": {"a": 6.179, "b": 4.647, "c": 8.069, "beta": 111.7}, "sites": [["La", "2e", 0.2184, 0.25, 0.4383], ["La", "2e", 0.2407, 0.25, 0.9221], ["Pt", "2e", 0.6762, 0.25, 0.2936], ["Ag", "2e", 0.6741, 0.25, 0.7912]], "relaxed_in": "r²SCAN", "before_relaxation": {"source": "a calculated one from the Alexandria database", "space_group": "P2_1/m", "cell": {"a": 6.176, "b": 4.699, "c": 8.022, "beta": 111.5}, "sites": [["La", "2e", 0.2166, 0.25, 0.4372], ["La", "2e", 0.2397, 0.25, 0.9222], ["Pt", "2e", 0.6777, 0.25, 0.2937], ["Ag", "2e", 0.6754, 0.25, 0.7914]]}}, "values": {"formation_energy_eV_per_atom": -0.775, "energy_above_hull_meV_per_atom": 17, "cohesive_energy_eV_per_atom": 4.88, "band_gap_eV": 0.0, "states_at_fermi_level_per_eV_per_atom": 0.88, "unenhanced_sommerfeld_coefficient_mJ_per_K2_per_mol_of_atoms": 2.07, "density_g_per_cm3": 8.96, "volume_Å3_per_atom": 26.91, "magnetic_order": "none", "formation_energy_with_spin_orbit_eV_per_atom": -0.764, "band_gap_with_spin_orbit_eV": 0.0, "states_at_fermi_level_with_spin_orbit_per_eV_per_atom": 0.84, "dimensions_of_bonding": 3, "is_polar": false, "nearest_neighbours_Å": {"La–Pt": 3.06, "Pt–Ag": 3.08}, "neighbours": {"La1": "4 Pt (2 at 3.08, 1 at 3.11 and 1 at 3.44 Å), 3 Ag (1 at 3.18 and 2 at 3.19 Å) and 7 La at 3.85 to 3.99 Å", "La2": "3 Pt (2 at 3.06 and 1 at 3.20 Å), 4 Ag (2 at 3.18, 1 at 3.22 and 1 at 3.26 Å) and 5 La (2 at 3.78, 1 at 3.85 and 2 at 3.98 Å)", "Pt": "7 La at 3.06 to 3.44 Å and 2 Ag at 3.08 Å", "Ag": "2 Pt at 3.08 Å and 7 La at 3.18 to 3.26 Å"}, "lowest_mixture_of_other_formulas": [{"formula": "La4Pt3", "space_group": "R-3c", "share_of_atoms": 0.486, "formation_energy_eV_per_atom": -1.126, "structure_is_from": "Alexandria"}, {"formula": "LaAg2", "space_group": "Imma", "share_of_atoms": 0.375, "formation_energy_eV_per_atom": -0.3, "structure_is_from": "the Materials Project"}, {"formula": "La7Pt3", "space_group": "P6_3mc", "share_of_atoms": 0.139, "formation_energy_eV_per_atom": -0.844, "structure_is_from": "the Materials Project"}], "energy_above_that_mixture_meV_per_atom": 2}, "notes_on_the_results": {"notes": ["The crystal lies 17 meV per atom above another structure of this formula, one built by analogy with a form of La₂CoAg, in space group P2_1/m too but with its atoms arranged differently. That structure has a formation energy of −0.792 eV per atom and 27.3 Å³ per atom, and is listed with 8 atoms in its primitive cell. On its own mesh of k-points, that structure's gap is zero in r²SCAN.", "No lower state came from starting with parallel or opposed spins."]}, "run_times": {"relaxation_and_ground_state": ["The learned potential PET-MAD, first guess at the structure, which DFT may not use (8 atoms): 16 s on 4 vCPUs (AMD EPYC).", "Our DFT code, r²SCAN single point, 8 runs (8 atoms): from 16 s (168 k-points, light settings) to 38 s (168 k-points, spin-polarised, light settings) on 4 vCPUs (AMD EPYC), summing to 3.6 min.", "Our DFT code, r²SCAN single point, 3 runs: from 10 s (8 atoms, 420 k-points) to 22 s (16 atoms, 84 k-points, spin-polarised, light settings) on 16 vCPUs (AMD EPYC), summing to 53 s.", "Our DFT code, r²SCAN relaxation (8 atoms, 200 k-points, 7 steps): 21 s on 16 vCPUs (AMD EPYC).", "Our DFT code, r²SCAN single point with band energies (8 atoms, 200 k-points, bands at 311 k-points): 21 s on 16 vCPUs (AMD EPYC).", "Our DFT code, r²SCAN single point with density of states (8 atoms, 96 k-points, 768-point k-mesh for the density of states): 12 s on 16 vCPUs (AMD EPYC).", "Our DFT code, r²SCAN+SOC single point with density of states (8 atoms, 96 k-points, 768-point k-mesh for the density of states): 45 s on 16 vCPUs (AMD EPYC).", "Together these used 56 vCPU-minutes."]}}